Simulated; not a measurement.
{"formula": "Ga2TeSeS", "space_group": "Cc", "property": "effective masses", "method": {"name": "r²SCAN+rVV10 without spin–orbit coupling or phonons, as the bare bands' conductivity masses, averaged over each edge's carriers at 300 K", "program": "The DFT code and BoltzTraP2 26.3.1", "known_error": "In our tests against HSE06 with spin–orbit coupling, r²SCAN's mean masses were 8% off for the electrons of 12 semiconductors and 13% off for the holes of nine, which were mostly too light."}, "notes": ["A carrier's mass is the harmonic mean over directions.", "The distance to the next band is the least at one k-point, among the states within 0.1 eV of the edge.", "Spin–orbit coupling on its heavy atoms can change the masses markedly.", "The remaining notes are on the crystal's structure and ground state.", "The gap in r²SCAN+rVV10 is typically 20 to 30% too narrow, by our tests."], "values": {"electron_mass_mₑ": 0.37, "electron_masses_by_direction_mₑ": {"at 4° from a": 0.26, "along b": 0.32, "at 4° from the normal to the ab plane": 1.0}, "electron_density_of_states_mass_mₑ": 0.61, "effective_density_of_conduction_states_at_300_K_per_cm3": 1.2e+19, "conduction_bottom_at": "Γ", "distance_to_the_next_conduction_band_eV": 0.02, "hole_mass_mₑ": 0.93, "hole_masses_by_direction_mₑ": {"at 4° from [10−1]": 0.43, "at 23° from [101]": 1.6, "along b": 3.1}, "hole_density_of_states_mass_mₑ": 1.3, "effective_density_of_valence_states_at_300_K_per_cm3": 3.9e+19, "valence_top_at": "Γ", "distance_to_the_next_valence_band_eV": 0.12}, "structure": {"cell": {"a": 11.7, "b": 6.903, "c": 7.631, "beta": 121.27}, "sites": [["Ga", "4a", 0, 0.0535, 0], ["Ga", "4a", 0.1623, 0.386, 0.5061], ["Te", "4a", 0.0105, 0.4183, 0.1072], ["Se", "4a", 0.3606, 0.412, 0.1233], ["S", "4a", 0.1977, 0.0896, 0.6377]], "relaxed_in": "r²SCAN+rVV10", "starting_structure": "a calculated one from the Open Quantum Materials Database"}, "ground_state": {"method": "r²SCAN+rVV10", "program": "dft", "energy_above_hull_meV_per_atom": 37, "magnetic_order": "none"}, "run_times": {"this_property": ["r²SCAN+rVV10 single point with band energies, 6 runs (10 atoms, 36 k-points): from 12 s (bands at 60 k-points) to 30 s (bands at 288 k-points) on 16 vCPUs (AMD EPYC), summing to 2.1 min.", "BoltzTraP2, band interpolation and Boltzmann transport (10 atoms, 5 bands, 668 irreducible k-points): 22 s on 4 vCPUs (Intel Xeon).", "Together these used 35 vCPU-minutes."]}}